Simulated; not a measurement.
{"formula": "Cs2KAlF6", "space_group": "Fm-3m", "property": "band gap", "method": {"name": "HSE06, without phonons or spin–orbit coupling, but for the values that name the coupling", "program": "dft"}, "structure": {"cell": {"a": 8.865}, "sites": [["Cs", "8c", 0.25, 0.25, 0.25], ["K", "4a", 0, 0, 0], ["Al", "4b", 0.5, 0.5, 0.5], ["F", "24e", 0.294, 0, 0]], "relaxed_in": "r²SCAN", "starting_structure": "a calculated one from the Materials Project"}, "values": {"band_gap_eV": 9.21, "gap_type": "direct", "valence_top_at": "Γ", "conduction_bottom_at": "Γ", "least_direct_gap_eV": 9.21, "band_gap_with_spin_orbit_eV": 9.21}, "ground_state": {"method": "r²SCAN", "program": "dft", "energy_above_hull_meV_per_atom": 0, "band_gap_eV": 7.97, "magnetic_order": "none"}, "notes_on_the_results": {"notes": ["Spin–orbit coupling doesn't change the gap in r²SCAN on this structure, and so is taken not to change HSE06's."], "on_the_method": {"known_error": "In our tests on 19 halides to which it gave over 6 eV, HSE06 was 2 eV narrower than the measured gap on average."}}, "run_times": {"this_property": ["HSE06 single point with band energies (10 atoms, 3×3×3 k-mesh, bands at 3 k-points): 9 s on 16 vCPUs (AMD EPYC).", "r²SCAN+SOC single point with band energies (10 atoms, 4×4×4 k-mesh, with a search for the band edges over many further k-points): 5 s on 16 vCPUs (AMD EPYC).", "Together these used 3.7 vCPU-minutes.", "Of these, the runs added for a study of the band edges with spin–orbit coupling (methods run: r²SCAN+SOC) used 80 vCPU-seconds.", "A calculation may also rest on runs that weren't added for it."]}}